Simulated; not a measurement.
{"formula": "YMn4Ga8", "space_group": "I4/mmm", "property": "magnetic moments under pressure", "method": {"name": "r²SCAN, from cells of slightly less and more volume with the shape and atoms relaxed, at 0 K", "program": "dft", "known_error": "In our tests of r²SCAN on three strongly magnetic metals, the net moment's fall with pressure was within 12% of the measured one in two of them, but three times too small in YFe₂, and in 29 crystals whose d ln m/d ln V was 1 or more, another meta-GGA found no magnetic order in half, and typically differed by a factor of two in the rest."}, "notes": ["The remaining notes are on the crystal's structure and ground state.", "A non-collinear magnetic order, of which none was calculated, may be lower.", "r²SCAN can give a metal moments that are too large, or that the real one lacks, and can choose the wrong order."], "caution": "The crystal's structure or ground state is in some doubt; see the notes after the results.", "structure": {"cell": {"a": 8.827, "c": 5.311}, "sites": [["Y", "2a", 0, 0, 0], ["Mn", "8f", 0.25, 0.25, 0.25], ["Ga", "8i", 0.3397, 0, 0], ["Ga", "8j", 0.2704, 0.5, 0]], "relaxed_in": "r²SCAN", "starting_structure": "a calculated one from the Alexandria database"}, "values": {"log_moment_slope_with_log_volume": 1.13, "hydrostatic_bulk_modulus_GPa": 76.3}, "ground_state": {"method": "r²SCAN", "program": "dft", "energy_above_hull_meV_per_atom": 48, "magnetic_order": "antiferromagnetic"}, "notes_on_the_results": {"notes": ["With 2% less and more volume (steps of 0.02 in ln V), and the shape and atoms relaxed, in the same magnetic order, the pressure changes by +1.61 and −1.45 GPa, which is a bulk modulus of 76.3 GPa. Each 1% of volume changes a by 0.27% and c by 0.45%.", "The integral of the spin density's size, which is 1.15 μB per atom, changes by −2.30% when squeezed and by +2.22% when stretched, so d ln m/d ln V is 1.13.", "The remaining notes are on the crystal's structure and ground state.", "In its magnetic order, a distortion shifts atoms by up to 0.05 Å, which is averaged out in the structure that is given."]}, "run_times": {"this_property": ["r²SCAN relaxation in a fixed cell, 7 runs (26 atoms, 243 k-points, spin-polarised): from 4.8 min (5 steps) to 9.9 min (4 steps) on 16 vCPUs, summing to 45 min."]}}